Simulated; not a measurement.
{"series": "Guests put into the same voids of amorphous Ru₅₀Zr₅₀, in which only the guest changes", "guest": "Pt", "host": "amorphous Ru₅₀Zr₅₀", "what": "One extra Pt atom, put in turn into each cell's roomiest void and the roomiest that lies 4.5 Å or more from that, and the lowest way that was found out of the place in which it comes to rest. That can be the site of a host atom, which it has pushed away. These are single hops, often uphill or with neighbours moving too, and not a path across the film.", "method": "Plane-wave PAW DFT in our DFT code, in neutral cells at the host's own lattice, with a Gaussian smearing of 0.1 eV and no vibrational terms. r²SCAN relaxed the atoms to about 0.025 eV/Å, and ran climbing-image elastic bands to 0.06, at the one k-point (¼, ¼, ¼) and without the program's default test that a top has only one unstable direction. Its energies are single points with a search for lower electronic states, on a shifted 2×2×2 mesh, with a smooth cutoff centred on 570 eV, and are extrapolated to no smearing. PBEsol and RPBE have the same structures, scaled to the host's volume in that functional, with no relaxation or search of their own, so a very low barrier can come out negative. They start from r²SCAN's state, or for a foreign guest from V to Ni afresh, with a moment on it.", "search": "The learned potential PET-MAD-S 1.6 let the guest fall, up to six times, to any lower state that it found within 2 Å or behind a barrier under 0.3 eV. It then pulled it in up to 16 directions until it rested in a well 2 Å or more away, and relaxed up to six of those paths. r²SCAN ran up to four of the lowest. From r²SCAN's start, another learned potential then made bands to up to 32 points around the guest, and r²SCAN ran up to three of the lowest. Where r²SCAN met a lower start, both searches proposed again from there, for up to six rounds in all. r²SCAN's lowest band from the last start that moves the guest 1.8 Å or more is given, with any that ends in a well preferred. In 1 of the voids a like guest's result pointed to a much lower path or site, so its path, or its whole structure with this guest in its place, was tried too, with more rounds from any lower start. ", "definitions": "The solution energy is the cell's with the guest, less the host's and that of an atom of the guest's element. Where the host relaxed to a lower state once the guest was taken out, that state is the reference (host_settled_by_eV). The barrier is the path's top over its start, and the top over the element is the sum of those two. Any settling of the glass along the path counts in its top and end. An element's reference is its crystal, relaxed in each functional: face-centred cubic Pt. A rate is (kT/h) exp(−barrier/kT), with that prefactor assumed, for a guest that is already at the start. It ignores the hop back, and so is no rate of diffusion. Neighbours lie within 0.45 Å of the sum of the two covalent radii. Charges and volumes are Bader's, and are null where the program warned of unstable basins at or beside the guest, and for Be, whose charges proved erratic. Moments are Hirshfeld's, and in a host that is otherwise no magnet a small one on the cell alone may be an artefact. atoms_near lists those within 3.6 Å of the guest, by their x, y and z from it in Å. band is at the one k-point, and gives each image's distance of the guest from its start in Å, and its energy in eV. Of the other bands, an unfinished one was usually stopped as too high, so its top is no saddle, and one to no well ends under 0.05 eV below its top. band's_warnings are the program's own codes. estimated_change_at_a_relaxed_volume_eV comes from the pressures and the bulk modulus, and isn't included in any value.", "lab_check": "This missed its check. In 16 scored cases in glasses of metals alone, the main method's mean barrier was on average 48% from the measured activation energy of diffusion (Hahn et al., 1987; Dörner and Mehrer, 1991; Sharma et al., 1994; Faupel et al., 2003; Rigoni et al., 2024), and too low in all, where our mark was 20%. So these single hops' barriers and rates shouldn't be taken for those of long-range diffusion. Changes between guests in one glass were off by a mean of 0.18 eV, or 65% of their measured size, and 8 of the 8 over 0.3 eV had the right sign. Ag's mean barrier in CuZr was 32% over a doubtful measurement that we had set aside beforehand. No solution energy was checked.", "known_errors": "Sites differ, so in nitrides and carbides a case's mean solution energy has a standard error of about 0.24 eV (34% of its typical size), and its mean barrier one of 0.23 eV (18%). In other hosts those are 0.16 eV (26%) and 0.18 eV (16%). A missed path leaves a barrier too high, and a missed site leaves a solution energy too high and usually its barrier too low. A settling of the glass that no run exposed counts as binding, and leaves a solution energy too low. The later rounds of the search lowered the first round's top by over 0.1 eV in 161 of 791 voids. In 5% of hops the motion across the top is chiefly the host's, so the barrier of the guest's own step may differ. In 15 cases, a search twice as hard from another seed moved 90 solution energies by a mean of 0.24 eV (31% of their mean size): 22 down and 14 up by over 0.1 eV, and at worst by 2.0. It moved 88 barriers by a mean of 0.29 eV (22% of their mean size): 22 down and 24 up by over 0.1 eV, and at worst by 2.5. It moved those 15 cases' mean barriers by a mean of 0.16 eV (12% of their mean size). Going from the one k-point to the mesh moved 1309 barriers of voids and vacancies by a mean of 0.05 eV (5% of their mean size), and a 3×3×3 mesh then moved 16 voids' barriers by a mean of 0.02 eV (1% of their mean size). VASP's r²SCAN, on the same structures, differed from 23 barriers by a mean of 0.005 eV (0.5% of their mean size). The test of a top's order left 13 voids' barriers unchanged, 12 of them in metallic glasses. Three more, in trial cells of nitrides, gave no comparison, as the repeat found a lower start. No larger cell was tried.", "the_host": {"cells": "3 periodic cells with no surface, chosen from four or five for a low energy and no strong Bragg peak, though so small a cell can be partly ordered or demixed. Learned potentials quenched them from the melt (NEP89, under 1 GPa, at about 7 and 30 K/ps; PET-MAD-S 1.6 at about 50 K/ps). The learned PET-MAD-S 1.6 annealed each briefly and kept whichever of 570 or more local disturbances, swaps of unlike atoms among them, lowered it, and r²SCAN relaxed it to about zero stress. Such a glass can still settle further, and a deposited film can be more porous, less pure or crystalline.", "atoms_in_a_cell": {"Ru": 50, "Zr": 50}, "in_r²SCAN_without_spin": {"density_g_cm3": 8.82, "one_cell's_rough_bulk_modulus_GPa": 170, "states_at_the_Fermi_level_per_eV_and_atom": 0.71}}, "over_the_voids": {"solution_energy_eV": {"count": 6, "mean": {"r²SCAN": -1.54, "PBEsol": -1.48, "RPBE": -1.42}, "r²SCAN's_range": [-1.97, -1.09], "r²SCAN's_standard_error": 0.13, "methods'_agreement_beyond_0.05_eV": {"on_each_member's_sign": {"agree": 6, "disagree": 0}, "on_each_pair's_order": {"agree": 14, "disagree": 0, "too_close_to_tell": 1}}}, "barrier_eV": {"count": 6, "mean": {"r²SCAN": 1.13, "PBEsol": 1.11, "RPBE": 1.02}, "r²SCAN's_range": [0.81, 1.53], "r²SCAN's_standard_error": 0.13, "methods'_agreement_beyond_0.05_eV": {"on_each_member's_sign": {"agree": 6, "disagree": 0}, "on_each_pair's_order": {"agree": 11, "disagree": 0, "too_close_to_tell": 4}}}, "top_over_the_element_eV": {"count": 6, "mean": {"r²SCAN": -0.41, "PBEsol": -0.38, "RPBE": -0.4}, "r²SCAN's_range": [-0.68, -0.09], "r²SCAN's_standard_error": 0.1, "methods'_agreement_beyond_0.05_eV": {"on_each_member's_sign": {"agree": 6, "disagree": 0}, "on_each_pair's_order": {"agree": 12, "disagree": 0, "too_close_to_tell": 3}}}}, "voids": [{"cell": 1, "took_the_site_of_a_host_atom": "Ru", "solution_energy_eV": {"r²SCAN": -1.62, "PBEsol": -1.71, "RPBE": -1.57}, "barrier_eV": {"r²SCAN": 1.53, "PBEsol": 1.58, "RPBE": 1.44}, "top_over_the_element_eV": {"r²SCAN": -0.09, "PBEsol": -0.13, "RPBE": -0.14}, "end_over_start_eV": {"r²SCAN": 1.1, "PBEsol": 1.23, "RPBE": 1.12}, "log10_of_the_hop's_rate_per_s": {"100 °C": {"r²SCAN": -7.8, "PBEsol": -8.5, "RPBE": -6.5, "spread": 2.0}, "400 °C": {"r²SCAN": 1.7, "PBEsol": 1.3, "RPBE": 2.4, "spread": 1.1}}, "in_r²SCAN": {"start's_distance_from_the_void_Å": 1.9, "at_the_start": {"neighbours": {"Ru": {"count": 4, "shortest_Å": 2.71, "mean_Å": 2.8}, "Zr": {"count": 7, "shortest_Å": 2.74, "mean_Å": 2.98}}, "charge_e": -1.49, "volume_Å³": 23.1, "moment_μB": 0.0, "atoms_near": "Ru -0.16 -2.60 0.73; Zr 0.67 1.56 2.15; Zr 0.72 1.86 -1.95; Ru -2.33 0.82 -1.33; Ru 1.72 -1.01 1.99; Zr -2.61 0.06 1.18; Ru -0.76 2.78 0.01; Zr 2.84 0.52 -0.21; Zr -1.92 -2.04 -1.12; Zr 1.03 -2.12 -1.92; Zr -0.52 -1.31 3.25; Ru 2.71 -2.32 0.01"}, "host_atoms_displaced_over_1_Å_at_the_start": {"Ru": 1}, "rise_in_the_cell's_pressure_on_insertion_GPa": 1.19, "estimated_change_at_a_relaxed_volume_eV": {"solution_energy": -0.05, "barrier": -0.04}, "at_the_top": {"neighbours": {"Ru": {"count": 4, "shortest_Å": 2.67, "mean_Å": 2.78}, "Zr": {"count": 5, "shortest_Å": 2.59, "mean_Å": 2.85}}, "charge_e": -1.32, "volume_Å³": 23.3, "moment_μB": 0.0, "atoms_near": "Zr -0.65 2.17 -1.26; Ru 0.64 -0.72 2.49; Ru 1.18 -2.33 0.62; Zr -0.61 -2.18 -1.47; Zr 1.97 1.53 1.07; Ru -1.52 -1.99 1.21; Ru -0.18 -0.13 -3.00; Zr -0.99 1.68 2.40; Zr 2.41 -1.07 -1.78; Ru 3.19 -0.71 1.02"}, "moving_most_across_the_top": "the guest", "at_the_end": {"neighbours": {"Ru": {"count": 7, "shortest_Å": 2.67, "mean_Å": 2.93}, "Zr": {"count": 5, "shortest_Å": 2.62, "mean_Å": 2.89}}, "charge_e": -1.3, "volume_Å³": 22.1, "moment_μB": 0.0}, "jump_Å": 2.42, "neighbours_left_behind": 5, "other_atoms_that_moved_over_1_Å": ["Zr 1.7", "Ru 1.6"], "band": [[0.0, 0.0], [0.1, 0.15], [0.1, 0.45], [0.1, 0.57], [0.5, 0.84], [1.2, 1.34], [1.6, 1.49], [1.9, 1.46], [2.3, 1.21], [2.4, 1.15]], "other_bands'_tops_eV": ["1.68 (unfinished)", "2.34 (unfinished)", "2.65 (unfinished)"], "moved_with_spin": false, "rise_in_the_cell's_pressure_from_start_to_top_GPa": 0.45}}, {"cell": 1, "solution_energy_eV": {"r²SCAN": -1.47, "PBEsol": -1.36, "RPBE": -1.38}, "barrier_eV": {"r²SCAN": 0.81, "PBEsol": 0.92, "RPBE": 0.79}, "top_over_the_element_eV": {"r²SCAN": -0.66, "PBEsol": -0.44, "RPBE": -0.59}, "end_over_start_eV": {"r²SCAN": 0.47, "PBEsol": 0.52, "RPBE": 0.51}, "log10_of_the_hop's_rate_per_s": {"100 °C": {"r²SCAN": 2.0, "PBEsol": 0.5, "RPBE": 2.2, "spread": 1.7}, "400 °C": {"r²SCAN": 7.1, "PBEsol": 6.3, "RPBE": 7.2, "spread": 0.9}}, "in_r²SCAN": {"start's_distance_from_the_void_Å": 0.8, "at_the_start": {"neighbours": {"Ru": {"count": 2, "shortest_Å": 2.78, "mean_Å": 2.82}, "Zr": {"count": 8, "shortest_Å": 2.63, "mean_Å": 2.93}}, "charge_e": -1.83, "volume_Å³": 24.8, "moment_μB": 0.0, "atoms_near": "Zr 2.45 0.94 0.20; Zr -1.44 -1.70 1.40; Ru -0.39 -2.34 -1.46; Zr -0.32 2.72 -0.54; Zr -2.18 -0.21 -1.75; Ru -0.13 1.64 2.33; Zr 0.95 -0.37 -2.83; Zr 1.96 -2.39 0.19; Zr 1.30 -0.60 2.79; Zr -2.60 1.52 1.41; Ru -0.80 1.89 -2.95"}, "host_atoms_displaced_over_1_Å_at_the_start": {}, "rise_in_the_cell's_pressure_on_insertion_GPa": 1.63, "estimated_change_at_a_relaxed_volume_eV": {"solution_energy": -0.09, "barrier": -0.02}, "at_the_top": {"neighbours": {"Ru": {"count": 3, "shortest_Å": 2.53, "mean_Å": 2.84}, "Zr": {"count": 6, "shortest_Å": 2.55, "mean_Å": 2.85}}, "charge_e": -1.57, "volume_Å³": 24.1, "moment_μB": 0.0, "atoms_near": "Ru -1.36 -1.56 -1.46; Zr 1.73 1.86 0.27; Zr 2.00 -1.66 0.70; Zr -2.19 -0.69 1.47; Ru -0.74 1.98 1.78; Zr 0.24 0.53 -2.80; Zr 0.70 0.10 2.93; Ru 1.63 -1.95 -2.00; Zr -2.79 0.66 -1.57"}, "moving_most_across_the_top": "the guest", "at_the_end": {"neighbours": {"Ru": {"count": 4, "shortest_Å": 2.61, "mean_Å": 2.79}, "Zr": {"count": 6, "shortest_Å": 2.63, "mean_Å": 2.88}}, "charge_e": -1.45, "volume_Å³": 22.3, "moment_μB": 0.0}, "jump_Å": 2.88, "neighbours_left_behind": 5, "other_atoms_that_moved_over_1_Å": ["Zr 1.4", "Zr 1.1", "Ru 1.0"], "band": [[0.0, 0.0], [0.2, 0.19], [0.6, 0.69], [1.1, 0.87], [1.5, 0.83], [1.7, 0.86], [2.1, 0.73], [2.5, 0.66], [2.7, 0.59], [2.9, 0.51]], "other_bands'_tops_eV": ["0.87", "1.54", "1.41 (to no well)", "1.29 (unfinished)", "2.16 (unfinished)"], "moved_with_spin": false, "rise_in_the_cell's_pressure_from_start_to_top_GPa": 0.16}}, {"cell": 2, "solution_energy_eV": {"r²SCAN": -1.97, "PBEsol": -1.92, "RPBE": -1.86}, "barrier_eV": {"r²SCAN": 1.47, "PBEsol": 1.57, "RPBE": 1.35}, "top_over_the_element_eV": {"r²SCAN": -0.5, "PBEsol": -0.34, "RPBE": -0.51}, "end_over_start_eV": {"r²SCAN": 0.19, "PBEsol": 0.18, "RPBE": 0.13}, "log10_of_the_hop's_rate_per_s": {"100 °C": {"r²SCAN": -6.9, "PBEsol": -8.4, "RPBE": -5.3, "spread": 3.1}, "400 °C": {"r²SCAN": 2.2, "PBEsol": 1.4, "RPBE": 3.0, "spread": 1.6}}, "in_r²SCAN": {"start's_distance_from_the_void_Å": 1.2, "at_the_start": {"neighbours": {"Ru": {"count": 4, "shortest_Å": 2.74, "mean_Å": 2.92}, "Zr": {"count": 7, "shortest_Å": 2.75, "mean_Å": 2.93}}, "charge_e": -1.75, "volume_Å³": 24.1, "moment_μB": 0.0, "atoms_near": "Ru -1.23 2.42 0.36; Zr 1.87 -0.05 -2.01; Zr -1.90 -0.05 2.01; Zr 0.58 -2.73 -0.19; Zr 1.42 2.47 -0.09; Ru -0.96 -0.96 -2.54; Zr 2.56 -0.62 1.29; Ru -2.31 -1.74 -0.51; Ru 0.31 -1.64 2.66; Zr -0.69 1.72 -2.59; Zr 0.41 1.60 2.74"}, "host_atoms_displaced_over_1_Å_at_the_start": {"Ru": 1}, "rise_in_the_cell's_pressure_on_insertion_GPa": 1.39, "estimated_change_at_a_relaxed_volume_eV": {"solution_energy": -0.06, "barrier": -0.07}, "at_the_top": {"neighbours": {"Ru": {"count": 3, "shortest_Å": 2.58, "mean_Å": 2.89}, "Zr": {"count": 6, "shortest_Å": 2.61, "mean_Å": 2.81}}, "charge_e": -1.63, "volume_Å³": 23.7, "moment_μB": 0.0, "atoms_near": "Ru -2.17 -0.14 -1.39; Zr 1.94 -1.51 0.88; Zr -0.31 0.97 2.42; Zr -1.33 2.34 -0.41; Zr 0.94 -0.60 -2.50; Ru 2.51 1.30 0.71; Zr -2.54 -0.81 1.24; Ru -0.39 -2.31 2.11; Zr -0.41 -3.09 -0.70; Ru 0.62 2.23 -2.43"}, "moving_most_across_the_top": "the guest", "at_the_end": {"neighbours": {"Ru": {"count": 4, "shortest_Å": 2.51, "mean_Å": 2.8}, "Zr": {"count": 6, "shortest_Å": 2.71, "mean_Å": 2.83}}, "charge_e": -1.54, "volume_Å³": 22.2, "moment_μB": 0.0}, "jump_Å": 2.61, "neighbours_left_behind": 6, "other_atoms_that_moved_over_1_Å": ["Ru 2.7", "Zr 2.1"], "band": [[0.0, 0.0], [0.4, 0.71], [0.5, 1.15], [0.5, 1.29], [0.7, 1.4], [1.0, 1.34], [0.9, 1.39], [1.2, 1.51], [1.9, 1.23], [2.5, 0.64], [2.6, 0.16]], "other_bands'_tops_eV": ["1.51", "1.74", "1.71 (unfinished)", "2.08 (unfinished)", "2.19 (unfinished)", "2.78 (unfinished)"], "proposed_paths_that_gave_no_band": 1, "moved_with_spin": false, "rise_in_the_cell's_pressure_from_start_to_top_GPa": 0.6}}, {"cell": 2, "solution_energy_eV": {"r²SCAN": -1.09, "PBEsol": -0.95, "RPBE": -1.02}, "end_over_start_eV": {"PBEsol": 0.13, "RPBE": 0.22}, "log10_of_the_hop's_rate_per_s": {"100 °C": {"r²SCAN": 1.3, "PBEsol": 3.1, "RPBE": 2.7, "spread": 1.8}, "400 °C": {"r²SCAN": 6.7, "PBEsol": 7.7, "RPBE": 7.5, "spread": 1.0}}, "in_r²SCAN": {"start's_distance_from_the_void_Å": 1.3, "at_the_start": {"neighbours": {"Ru": {"count": 4, "shortest_Å": 2.76, "mean_Å": 2.92}, "Zr": {"count": 7, "shortest_Å": 2.63, "mean_Å": 2.97}}, "charge_e": -1.59, "volume_Å³": 23.8, "moment_μB": 0.0, "atoms_near": "Zr 1.43 -2.21 -0.11; Zr -1.60 1.24 1.73; Ru 0.90 2.46 0.88; Zr -0.37 -0.62 -2.76; Ru -2.70 -0.86 -0.47; Zr 0.38 2.22 -1.79; Ru 1.67 0.65 2.34; Zr 2.93 0.88 -0.25; Ru 0.07 -1.38 2.76; Zr -1.60 -2.53 1.05; Ru 2.08 0.21 -2.78; Zr -2.80 1.57 -1.36"}, "host_atoms_displaced_over_1_Å_at_the_start": {"Zr": 1}, "rise_in_the_cell's_pressure_on_insertion_GPa": 1.52, "estimated_change_at_a_relaxed_volume_eV": {"solution_energy": -0.08, "barrier": -0.01}, "at_the_top": {"neighbours": {"Ru": {"count": 3, "shortest_Å": 2.62, "mean_Å": 2.73}, "Zr": {"count": 5, "shortest_Å": 2.58, "mean_Å": 2.76}}, "charge_e": -1.44, "volume_Å³": 22.5, "moment_μB": 0.0, "atoms_near": "Zr -2.15 0.52 -1.31; Zr 1.80 1.11 -1.49; Zr 0.26 -0.44 2.56; Ru -1.57 -2.10 -0.17; Ru 2.03 1.24 1.38; Ru 0.23 2.78 0.50; Zr 1.70 -2.29 0.14; Zr 0.62 -1.62 -2.63; Ru -0.93 2.86 -1.76; Ru -3.31 -0.03 1.29; Ru -0.69 0.50 -3.49"}, "moving_most_across_the_top": "the guest", "at_the_end": {"neighbours": {"Ru": {"count": 5, "shortest_Å": 2.7, "mean_Å": 2.79}, "Zr": {"count": 6, "shortest_Å": 2.57, "mean_Å": 2.97}}, "charge_e": -1.42, "volume_Å³": 22.4, "moment_μB": 0.0}, "jump_Å": 2.46, "neighbours_left_behind": 5, "other_atoms_that_moved_over_1_Å": ["Zr 1.7", "Zr 1.5"], "band": [[0.0, 0.0], [0.0, 0.06], [0.1, 0.05], [0.3, 0.23], [0.6, 0.54], [1.1, 0.85], [1.4, 0.85], [1.7, 0.87], [1.9, 0.81], [2.3, 0.41], [2.5, 0.32]], "other_bands'_tops_eV": ["1.17", "1.34", "0.78 (to no well)", "1.28 (unfinished)", "1.46 (unfinished)"], "moved_with_spin": false, "rise_in_the_cell's_pressure_from_start_to_top_GPa": 0.1}}, {"cell": 3, "solution_energy_eV": {"r²SCAN": -1.81, "PBEsol": -1.73, "RPBE": -1.53}, "barrier_eV": {"r²SCAN": 1.13, "PBEsol": 0.96, "RPBE": 0.97}, "top_over_the_element_eV": {"r²SCAN": -0.68, "PBEsol": -0.77, "RPBE": -0.56}, "end_over_start_eV": {"r²SCAN": 0.93, "PBEsol": 0.68, "RPBE": 0.8}, "log10_of_the_hop's_rate_per_s": {"100 °C": {"r²SCAN": -2.4, "PBEsol": -0.1, "RPBE": -0.2, "spread": 2.3}, "400 °C": {"r²SCAN": 4.7, "PBEsol": 6.0, "RPBE": 5.9, "spread": 1.3}}, "in_r²SCAN": {"start's_distance_from_the_void_Å": 2.3, "at_the_start": {"neighbours": {"Ru": {"count": 2, "shortest_Å": 2.99, "mean_Å": 3.02}, "Zr": {"count": 7, "shortest_Å": 2.7, "mean_Å": 2.86}}, "charge_e": -1.99, "volume_Å³": 27.4, "moment_μB": 0.0, "atoms_near": "Zr -1.75 -2.06 0.05; Zr -1.23 2.37 0.56; Zr 1.08 1.94 -1.70; Zr 0.97 0.76 2.53; Zr -1.16 -0.26 -2.60; Zr 2.29 -1.72 0.38; Ru 2.84 0.88 0.30; Ru 0.31 -2.15 2.14; Zr -2.13 -0.34 2.39; Ru 0.30 -3.35 -0.74"}, "host_atoms_displaced_over_1_Å_at_the_start": {"Ru": 2, "Zr": 7}, "rise_in_the_cell's_pressure_on_insertion_GPa": 0.76, "estimated_change_at_a_relaxed_volume_eV": {"solution_energy": -0.02, "barrier": -0.01}, "at_the_top": {"neighbours": {"Ru": {"count": 3, "shortest_Å": 2.69, "mean_Å": 2.93}, "Zr": {"count": 6, "shortest_Å": 2.62, "mean_Å": 2.85}}, "charge_e": -1.57, "volume_Å³": 24.8, "moment_μB": 0.0, "atoms_near": "Zr -1.63 -0.76 1.91; Zr 1.68 -1.46 -1.47; Ru 1.04 1.07 -2.24; Zr -1.88 1.86 -0.58; Ru 0.06 -2.59 1.16; Zr 0.92 2.74 0.20; Zr 1.92 -0.71 2.05; Ru -0.58 -1.15 -3.00; Ru -3.25 -0.35 -0.50; Zr -1.92 -2.55 -0.88"}, "moving_most_across_the_top": "the guest", "at_the_end": {"neighbours": {"Ru": {"count": 5, "shortest_Å": 2.64, "mean_Å": 2.81}, "Zr": {"count": 5, "shortest_Å": 2.62, "mean_Å": 2.79}}, "charge_e": -1.45, "volume_Å³": 22.7, "moment_μB": 0.0}, "jump_Å": 2.65, "neighbours_left_behind": 6, "other_atoms_that_moved_over_1_Å": ["Zr 1.7"], "band": [[0.0, 0.0], [0.2, 0.08], [0.7, 0.38], [1.1, 0.48], [1.5, 0.46], [1.6, 0.56], [1.8, 0.91], [2.1, 1.19], [2.3, 1.12], [2.5, 1.03], [2.6, 0.98]], "other_bands'_tops_eV": ["1.20", "1.65", "1.68", "1.64 (unfinished)", "2.00 (unfinished)", "2.10 (unfinished)"], "moved_with_spin": false, "rise_in_the_cell's_pressure_from_start_to_top_GPa": 0.17}}, {"cell": 3, "solution_energy_eV": {"r²SCAN": -1.3, "PBEsol": -1.22, "RPBE": -1.17}, "barrier_eV": {"r²SCAN": 1.0, "PBEsol": 0.87, "RPBE": 0.84}, "top_over_the_element_eV": {"r²SCAN": -0.29, "PBEsol": -0.35, "RPBE": -0.33}, "end_over_start_eV": {"r²SCAN": 0.82, "PBEsol": 0.66, "RPBE": 0.59}, "log10_of_the_hop's_rate_per_s": {"100 °C": {"r²SCAN": -0.7, "PBEsol": 1.1, "RPBE": 1.6, "spread": 2.3}, "400 °C": {"r²SCAN": 5.6, "PBEsol": 6.6, "RPBE": 6.9, "spread": 1.3}}, "in_r²SCAN": {"start's_distance_from_the_void_Å": 0.9, "at_the_start": {"neighbours": {"Ru": {"count": 4, "shortest_Å": 2.61, "mean_Å": 2.86}, "Zr": {"count": 6, "shortest_Å": 2.61, "mean_Å": 2.85}}, "charge_e": -1.52, "volume_Å³": 23.0, "moment_μB": 0.0, "atoms_near": "Ru -0.58 -2.54 -0.17; Zr -0.20 1.39 2.20; Zr 2.32 0.76 -1.05; Ru -2.22 -0.72 -1.36; Zr -1.10 1.97 -1.51; Zr 1.53 -1.78 1.44; Ru 2.31 1.11 1.60; Ru -2.65 1.49 0.61; Zr -2.28 -1.30 1.77; Zr -0.01 -0.74 -3.10; Ru 1.19 3.03 -0.48"}, "host_atoms_displaced_over_1_Å_at_the_start": {"Zr": 1}, "rise_in_the_cell's_pressure_on_insertion_GPa": 1.2, "estimated_change_at_a_relaxed_volume_eV": {"solution_energy": -0.05, "barrier": 0.03}, "at_the_top": {"neighbours": {"Ru": {"count": 3, "shortest_Å": 2.66, "mean_Å": 2.92}, "Zr": {"count": 6, "shortest_Å": 2.58, "mean_Å": 2.78}}, "charge_e": -1.61, "volume_Å³": 23.3, "moment_μB": 0.0, "atoms_near": "Zr 0.84 2.33 -0.73; Zr 2.61 -0.35 -0.30; Ru -2.35 -1.19 0.37; Zr -0.63 -1.09 2.45; Zr -0.60 -2.23 -1.54; Zr -1.67 1.89 1.32; Ru 1.14 -0.52 -2.75; Ru 0.49 -2.93 0.79; Zr -1.61 0.61 -2.56; Ru 2.04 -0.54 2.52; Ru 0.73 2.63 1.97"}, "moving_most_across_the_top": "Ru, 3.4 Å from the guest", "at_the_end": {"neighbours": {"Ru": {"count": 3, "shortest_Å": 2.77, "mean_Å": 2.87}, "Zr": {"count": 6, "shortest_Å": 2.6, "mean_Å": 2.8}}, "charge_e": -1.7, "volume_Å³": 25.1, "moment_μB": 0.0}, "jump_Å": 2.28, "neighbours_left_behind": 5, "other_atoms_that_moved_over_1_Å": ["Ru 1.7", "Ru 1.6", "Ru 1.5", "Zr 1.3", "Zr 1.2", "Zr 1.2"], "band": [[0.0, 0.0], [0.5, 0.22], [1.7, 0.13], [1.8, 0.58], [1.9, 0.82], [2.1, 0.91], [2.2, 0.68], [2.3, 0.54], [2.3, 0.47], [2.2, 0.72], [2.3, 0.75]], "band's_warnings": ["neb_end_point"], "other_bands'_tops_eV": ["1.06", "1.06", "1.35", "1.56 (unfinished)", "1.97 (unfinished)"], "moved_with_spin": false, "rise_in_the_cell's_pressure_from_start_to_top_GPa": -0.4}}], "run_times": ["a search for paths on the learned potential PET-MAD-S 1.6 (101 atoms): 3,394 s on 16 vCPUs (AMD EPYC).", "r²SCAN relaxations and elastic bands in our DFT code, for a guest in a void, 21 runs (101 atoms): 18 to 151 s each on one H100.", "searches for saddles and their ends with a learned potential, and not DFT, 9 runs (101 atoms): 43 to 209 s each on one shared H100.", "searches for lower electronic states, and single points in r²SCAN, PBEsol and RPBE, in our DFT code, 6 runs (101 atoms): 123 to 169 s each on one H100.", "a search for paths on the learned potential PET-MAD-S 1.6, 4 runs (101 atoms): 1,598 to 3,415 s each on 4 vCPUs (AMD EPYC, AMD EPYC 9755, Intel Xeon).", "r²SCAN relaxation of an element's crystal in our DFT code (1 atoms): 10 s on 8 vCPUs (AMD EPYC).", "PBEsol relaxation of an element's crystal in our DFT code (1 atoms): 7 s on 8 vCPUs (AMD EPYC).", "RPBE relaxation of an element's crystal in our DFT code (1 atoms): 7 s on 8 vCPUs (AMD EPYC).", "searches for lower electronic states, and single points in r²SCAN, PBEsol and RPBE, in our DFT code, 3 runs (100 atoms): 1,354 to 2,119 s each on 16 vCPUs (AMD EPYC)."]}